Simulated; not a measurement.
{"formula": "AuO", "space_group": "I4_1/a", "property": "electric field gradients and quadrupole couplings", "method": {"name": "r²SCAN", "program": "dft", "known_error": "These runs use's own PAW data, which differ from the ground state's."}, "notes": ["The gradients are for atoms at rest. Vzz is the tensor's principal value of largest size. A coupling is the size of eQVzz/h, for the isotope's tabulated quadrupole moment Q (Stone, IAEA, INDC(NDS)-0833, 2021). A site's number counts its element's sites in the structure's order.", "Spin–orbit coupling is left out, which can move the gradients at and beside Au. In our tests it moved some heavy elements' by next to nothing, and Bi's in Bi₂Se₃ by over half."], "caution": "The crystal's structure or ground state is in some doubt; see the notes after the results.", "values": {"sites": {"Au1": {"Vzz_1e21_V_per_m2": 6.99, "asymmetry": 0.36, "Vzz_axis": "at 64° to its shortest bond (to O)", "isotope": "197Au", "quadrupole_coupling_size_MHz": 92.5, "highest_NQR_line_MHz": 47.2}, "Au2": {"Vzz_1e21_V_per_m2": -28.5, "asymmetry": 0.54, "Vzz_axis": "towards a neighbouring O", "isotope": "197Au", "quadrupole_coupling_size_MHz": 377, "highest_NQR_line_MHz": 197}, "O": {"Vzz_1e21_V_per_m2": -14.2, "asymmetry": 0.33, "isotope": "17O", "quadrupole_coupling_size_MHz": 8.8, "highest_NQR_line_MHz": 2.59}}}, "structure": {"origin_choice": 2, "cell": {"a": 6.821, "c": 9.818}, "sites": [["Au", "8c", 0, 0, 0], ["Au", "8d", 0, 0, 0.5], ["O", "16f", 0.1115, 0.0032, 0.1907]], "relaxed_in": "r²SCAN", "starting_structure": "a guess, made by putting other elements into another crystal's structure, and relaxing or resizing it with learned potentials"}, "ground_state": {"method": "r²SCAN", "program": "dft", "energy_above_hull_meV_per_atom": 39, "magnetic_order": "none"}, "notes_on_the_results": {"notes": ["By Löwdin's projections in the DFT code, Au1's d orbitals hold 9.03 electrons, and dxy + dx²−y² − (dxz + dyz)/2 − dz² is −0.44, with z along the axis of Vzz; Au2's d orbitals hold 9.55 electrons, and dxy + dx²−y² − (dxz + dyz)/2 − dz² is +0.37, with z along the axis of Vzz. These counts move charge from anions to cations, so they compare only between sites with like neighbours, and to about 0.03 electron. A positive imbalance makes Vzz more positive, but uneven p orbitals, which aren't counted, often outweigh it.", "The gradient at Au1 and Au2 is less sure than the known error says. Those of linear gold(I) were 11 to 38% too small, and those of square-planar gold(III) up to 1.9 mm/s off, most of all where the measured one is near zero.", "The remaining notes are on the crystal's structure and ground state.", "Another structure of this formula, one from OQMD in space group C2/c, lies 35 meV per atom below the crystal.", "In our tests on compounds of Rh, Ir, Pd, Pt or Au with oxygen or a halogen, so narrow a gap in r²SCAN was typically 45 to 65% narrower than HSE06's, which may itself be too wide."]}, "run_times": {"this_property": ["r²SCAN single point with electric field gradients (16 atoms, 200 k-points): 40 s on 4 vCPUs (Intel Xeon).", "r²SCAN single point (16 atoms, 200 k-points): 37 s on 4 vCPUs (Intel Xeon).", "Together these used 5.1 vCPU-minutes."]}}